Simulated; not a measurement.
{"formula": "CsTa(PO4)2", "space_group": "C2/m", "property": "Seebeck coefficient against doping and temperature", "of": {"carriers": "electrons"}, "method": {"name": "Boltzmann equation at a constant relaxation time, on HSE06's bands with spin–orbit coupling, as our own script fitted them to its levels and r²SCAN's", "program": "The DFT code and BoltzTraP2 26.3.1", "known_error": "In our only tests with gaps over 1 eV in r²SCAN, on three oxides and TiCoSb, whose gaps reach 2.2 eV, it fell short of all 14 measured coefficients, typically by a third. Our checks add no k-points between the lines that a note describes, so a value can occasionally be off by several times what they show, above all where many bands cross near an edge, as in a supercell."}, "notes": ["Each mass is that of one parabolic band with as many electrons and the same conductivity or Seebeck coefficient.", "While one sign of carrier conducts, the coefficient depends on how the relaxation time changes with energy, and not on its length. The second set of values has scattering in proportion to the density of states, which in doped crystals missed measurements by more, nearly always falling short, and sometimes had the wrong sign.", "The highest power factor is sought among the dopings of 10¹⁷ to 10²¹ per cm³ that give the coefficient the carriers' own sign, and leave the Fermi level within 0.5 eV of the gap.", "Doping only moves the Fermi level in the static crystal's bands, which is crude at 10²¹ per cm³. Phonon drag and polarons are left out, and whether the crystal can be so doped or so heated isn't calculated.", "The remaining notes are on the crystal's structure and ground state.", "In a wide-gap oxide of Ti, V, Nb, Ta, Mo or W, the gap in r²SCAN is typically 0 to 15% below the measured edge of absorption, by our tests."], "caution": "Some of these results are doubtful; see the notes after them.", "values": {"net_doping_per_cm3": [1e+18, 1e+19, 1e+20, 1e+21], "seebeck_coefficient_microvolt_per_K": {"300 K": [-578, -380, -188, -68], "600 K": [-668, -470, -275, -112], "900 K": [-722, -524, -328, -146]}, "seebeck_coefficient_with_scattering_by_density_of_states_microvolt_per_K": {"300 K": [-541, -344, -157, -6], "600 K": [-616, -418, -222, -52], "900 K": [-664, -466, -269, -87]}, "seebeck_coefficient_by_axis_microvolt_per_K": {"best conducting": {"300 K": [-584, -387, -195, -83], "600 K": [-682, -484, -290, -123], "900 K": [-733, -535, -338, -151]}, "second": {"300 K": [-569, -372, -177, -19], "600 K": [-638, -440, -243, -74], "900 K": [-694, -496, -300, -129]}, "third": {"300 K": [-506, -308, -115, null], "600 K": [null, null, null, null], "900 K": [null, null, null, null]}}, "conductivity_over_relaxation_time_1e18_per_ohm_m_s": {"300 K": [0.018, 0.18, 1.8, 13], "600 K": [0.015, 0.15, 1.5, 12], "900 K": [0.012, 0.12, 1.2, 10]}, "conductivity_over_relaxation_time_by_axis_1e18_per_ohm_m_s": {"best conducting": {"300 K": [0.035, 0.35, 3.4, 30], "600 K": [0.031, 0.31, 3.1, 28], "900 K": [0.027, 0.27, 2.7, 24]}, "second": {"300 K": [0.019, 0.19, 1.8, 9.1], "600 K": [0.014, 0.14, 1.3, 7.6], "900 K": [0.0097, 0.096, 0.92, 6.5]}, "third": {"300 K": [0.001, 0.0097, 0.071, null], "600 K": [null, null, null, null], "900 K": [null, null, null, null]}}, "fermi_level_above_the_conduction_band_bottom_eV": {"300 K": [-0.11, -0.05, 0.02, 0.16], "600 K": [-0.28, -0.16, -0.04, 0.14], "900 K": [-0.48, -0.3, -0.12, 0.1]}, "conductivity_mass_in_electron_masses": {"300 K": [1.5, 1.5, 1.6, 2.2], "600 K": [1.9, 1.9, 1.9, 2.4], "900 K": [2.3, 2.3, 2.3, 2.8]}, "seebeck_mass_in_electron_masses": {"300 K": [1.9, 1.9, 1.9, 2.3], "600 K": [1.9, 1.9, 1.9, 2.1], "900 K": [2.0, 2.0, 2.0, 2.0]}, "highest_power_factor_over_relaxation_time_1e10_W_per_m_K2_s": {"300 K": 6.3, "600 K": 16, "900 K": 22}, "doping_at_that_power_factor_per_cm3": {"300 K": 1e+20, "600 K": 6e+20, "900 K": 7e+20}, "seebeck_coefficient_at_that_power_factor_microvolt_per_K": {"300 K": -161, "600 K": -147, "900 K": -169}, "gap_of_these_bands_eV": 5.04}, "structure": {"cell": {"a": 8.737, "b": 5.246, "c": 8.879, "beta": 93.39}, "sites": [["Cs", "2a", 0, 0, 0], ["Ta", "2c", 0, 0, 0.5], ["P", "4i", 0.3563, 0, 0.6922], ["O", "4i", 0.2113, 0, 0.5813], ["O", "4i", 0.322, 0, 0.8531], ["O", "8j", 0.0486, 0.2636, 0.3521]], "relaxed_in": "r²SCAN", "starting_structure": "a calculated one from the Materials Project"}, "ground_state": {"method": "r²SCAN", "program": "dft", "energy_above_hull_meV_per_atom": 0, "magnetic_order": "none"}, "notes_on_the_results": {"notes": ["The bands are r²SCAN's, corrected by a fit to HSE06's own levels at 53 k-points. Near the edges the fit misses a point that is left out of it by about 1 meV, on average.", "The bands have a gap of 5.04 eV, against a gap of 3.90 eV in r²SCAN with spin–orbit coupling.", "Within 0.3 eV of their bottom, the conduction bands have minima at Γ (one valley) and at the zone-boundary point k = (1, 0, 0) (one valley, 0.16 eV higher). Here k is in the reciprocal axes of the conventional cell. Valleys with a barrier of under 15 meV between them count as one. Where two bands cross, the interpolation can make the crossing look like a valley.", "The sums count the calculated bands' states within 1.2 eV of the band edges, with BoltzTraP2's limit on the Fermi function's argument (fd._FD_XMAX) set to 60. For the second set, our script finds the mean squared velocity at each energy in bins of 0.005 meV, on up to eight randomly shifted k-meshes.", "BoltzTraP2 interpolated the bands from 387 k-points that symmetry leaves distinct, and misses further points near the edges by about 1 meV. The crystal's lattice planes lie up to 8.9 Å apart, so each k-point near a band edge was put on a line of 12 across the zone, at right angles to those planes. As a check, the sums were repeated with lines of half as many, and with a Fourier series that is smoother from one line to the next, each time with other random shifts. That changes the given tables of Seebeck coefficients and conductivities by 1% or less, with a coefficient's size taken as at least 86 μV/K and at most 500. The values along an axis are null wherever it conducts under 2% as well as the best, since the fit's errors of a few meV can exceed the bands' own dispersion along it.", "The values without an axis are for grains of all orientations side by side. In so low a symmetry the axes are the conductivity's principal ones, which are found anew at each doping and temperature. It can conduct under 5% as well along the third as it does at best, so the coefficient there is of little use."]}, "run_times": {"this_property": ["r²SCAN+SOC single point with band energies, 3 runs (12 atoms, 50 k-points): from 9 s (bands at 11 k-points) to 25 s (bands at 123 k-points) on 16 vCPUs, summing to 52 s.", "Gaussian-process model of a hybrid's correction to the bands, 3 runs: 1 s each on 4 vCPUs, summing to 3 s.", "HSE06+SOC single point with band energies, 2 runs (12 atoms, 24 k-points, light settings): 87 s (bands at 23 k-points) and 2.1 min (bands at 19 k-points) on 16 vCPUs (Intel Xeon).", "r²SCAN+SOC single point with band energies, 2 runs (12 atoms, 50 k-points): 15 s (bands at 128 k-points) and 16 s (bands at 129 k-points) on 16 vCPUs (Intel Xeon).", "BoltzTraP2, band interpolation and Boltzmann transport, 3 runs (12 atoms, 9 bands): from 18 s (198 irreducible k-points) to 20 s (387 irreducible k-points) on 4 vCPUs (AMD EPYC), summing to 57 s.", "BoltzTraP2, band interpolation and search for valleys (12 atoms, 9 bands, 136 irreducible k-points): 2 s on 4 vCPUs (AMD EPYC).", "Together these used 83 vCPU-minutes."]}}